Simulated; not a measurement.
{"subject": "Diffusion of one Co adatom at an A step (with a square microfacet) of Al(111)", "series": ["Adatoms at an A step (with a square microfacet) of Al(111), in which the adatom changes", "Co adatoms at an A step (with a square microfacet) of metals' close-packed faces, in which the substrate's metal changes"], "substrate": "The cell has Al₈₀ and one adatom, in 11.28 × 11.63 Å at 90°, and is 24.7 Å high. It was cut from the fcc crystal (a = 3.990 Å in r²SCAN+rVV10), with close-packed rows along x, and its lowest 40 atoms are held. The slab is the vicinal (3 2 2) face, whose straight steps have no kinks and lie only four or five rows apart. The clean slab was relaxed in each semilocal method, also from one random shake, which found nothing lower by over 0.02 eV. No other reconstruction was tried, whatever the real face does.", "method": {"r²SCAN+rVV10": "Plane-wave PAW in the DFT code, with a cutoff of 510 eV (the middle of a smooth one), 3 × 3 k-points centred on Γ, Gaussian smearing of 0.15 eV extrapolated to zero, and a dipole correction. Spin is collinear, with a free moment. Each site and saddle is converged to 0.03 eV/Å on DFT's own forces, and each saddle's DFT curvature along its path is negative or nearly zero, unless a doubt says otherwise. Forces had an SCF tolerance of 1e-6 eV an atom, which is looser than the default. Each energy had the default, and the program's search for lower electronic states.", "PBEsol": "Converged in the same way at its own lattice constant (+0.6%), with a cutoff of 420 eV. Its points began at r²SCAN+rVV10's, and it had no search of its own for other sites or paths.", "RPBE": "Converged in the same way at its own lattice constant (+1.9%), with a cutoff of 420 eV. Its points began at r²SCAN+rVV10's, and it had no search of its own for other sites or paths.", "search": "The learned potential PET-OMat-S v1.0.0, corrected to this case's 40 r²SCAN+rVV10 points, proposed the structures. From 19 unlike places it found 6 sites and traced 5 paths between sites, and 1 exchange with one surface atom, of which DFT followed the lowest if it came within about 0.6 eV of the hops. Every energy here is DFT's, but which sites a saddle joins, and the stability of each point in other directions, rest on that corrected potential.", "left_out": "The energies have no zero-point or thermal part, and no spin–orbit coupling. The cell is neutral, and the surface has no defects but those named."}, "known_errors": ["Against 5 measured barriers along steps, r²SCAN+rVV10's median error is 35% (0.27 eV), and against 10 measured Ehrlich–Schwoebel barriers it is 0.15 eV (120% of their mean size), with 0.68 eV the worst. PBEsol's are 39% and 136%, and RPBE's 30% and 98%. Always guessing the median measured value would err by 18% and 0.05 eV (44%), so both miss our marks. It was noticed afterwards that one measured descent probably counts from a trap at the step's brink. Counted so, r²SCAN+rVV10's median error falls to 0.10 eV (85%), which still misses. Real steps have kinks, at which descent can be easier. On flat faces, mostly of metals, r²SCAN+rVV10's barriers have a median error of 26% against 87 measurements, which misses our mark of 20%.", "Against 26 measured adsorption energies of metal atoms, nearly all on metals, r²SCAN+rVV10's median error is 26% (0.53 eV; always guessing the measured median gives 15%), and it binds too strongly in 21. That misses our mark of 10%.", "A harder search from other starts, begun on another potential, was made for 7 random cases of this sort (1 slower one had not ended, and may do worse). It changed none of 27 barriers by over 0.03 eV, and 1 more had a value in only one of the searches. Rearranged structures are only met by chance, and it met one over 0.1 eV below the usual search's lowest in none of those cases.", "In 4 random cases at steps, one more layer with a finer k-mesh and more vacuum changed barriers by a mean of 0.02 eV (4% of their mean size) and at most 0.05 eV, and adsorption energies by a mean of 0.01 eV (1% or less of their mean size) and at most 0.01 eV. It changed one case's Ehrlich–Schwoebel barriers by more, from +0.09 to -0.06 eV by a hop, and from -0.07 to -0.16 by exchange. Wider terraces weren't tried. "], "meanings": "An adsorption energy is from the clean slab and the free atom, and is negative where the atom binds. The terrace's hop runs along the step, between the first and second rows behind the edge's own. A barrier for descending counts from the lowest site at the brink, or from the terrace's if the brink has none. An Ehrlich–Schwoebel barrier is the descent's saddle less that of the terrace's hop. In an exchange the adatom takes the place of an atom of the edge, and pushes it out to the step's foot. Exchange on the terrace and along the foot isn't covered, though on some (100) faces it is the terrace's easier move.", "doubts": ["Some of these results are doubtful; see the notes after them."], "energies_eV": {"barrier for hopping on the terrace": {"r²SCAN+rVV10": 0.135, "PBEsol": 0.233, "RPBE": 0.182}, "barrier for hopping along the step's foot": {"r²SCAN+rVV10": 0.807, "PBEsol": 0.955, "RPBE": 0.846}, "barrier for descending by a hop": {"r²SCAN+rVV10": 0.587, "PBEsol": 1.201, "RPBE": 0.805}, "Ehrlich–Schwoebel barrier, by a hop": {"r²SCAN+rVV10": 0.452, "PBEsol": 0.968, "RPBE": 0.623}, "barrier for descending by exchange": {"r²SCAN+rVV10": 0.183, "PBEsol": 0.261, "RPBE": 0.209}, "Ehrlich–Schwoebel barrier, by exchange": {"r²SCAN+rVV10": 0.047, "PBEsol": 0.028, "RPBE": 0.027}, "energy at the step's foot, from the terrace": {"r²SCAN+rVV10": -1.332, "PBEsol": -1.523, "RPBE": -1.291}, "adsorption energy at the step's foot": {"r²SCAN+rVV10": -4.498, "PBEsol": -5.831, "RPBE": -4.411}}, "not_found": ["The adsorption energy in the rearranged structure isn't given in r²SCAN+rVV10, as a structure that it uses has a whole endless row of the surface slid along, which only so small a cell allows."], "agreement_between_methods": ["The barrier for hopping along the step's foot spans 0.148 eV among these 3 methods, or 17% of their mean size.", "The adsorption energy at the step's foot spans 1.420 eV among these 3 methods, or 29% of their mean size.", "Of descent by a hop and descent by exchange, descent by exchange is lower in r²SCAN+rVV10, PBEsol and RPBE.", "They agree on the sign of each energy that more than one of them gives."], "rates_per_second": {"about": "At 25, 100, 250 and 400 °C, for crossing one copy of that saddle from the site that its barrier counts from, by transition-state theory with no tunnelling or recrossing. Every method takes r²SCAN+rVV10's prefactors, which treat the adatom alone, on a held slab, as a quantum harmonic oscillator. The prefactors haven't been checked against measurements, and an error of 0.1 eV in a barrier changes a rate 49-fold at 25 °C and 5.6-fold at 400 °C.", "hopping on the terrace": {"prefactor": "3.5e12, 3.5e12, 3.5e12, 3.5e12 (from vibrations of 2.7, 5.0 and 5.0 THz at the site, and 3.9 and 5.0 THz across the saddle)", "note": "The barrier is under 3 kT from 250 °C in r²SCAN+rVV10. The motion is then no longer by separate hops, and the rate is only a scale.", "r²SCAN+rVV10": "1.9e10, 5.3e10, 1.8e11, 3.4e11", "PBEsol": "4.1e8, 2.5e9, 2.0e10, 6.3e10", "RPBE": "3.0e9, 1.2e10, 6.2e10, 1.5e11", "fastest_over_slowest": "45, 21, 8.8, 5.4"}, "hopping along the step's foot": {"prefactor": "9.7e12, 9.4e12, 9.2e12, 9.1e12 (from vibrations of 4.2, 6.8 and 7.8 THz at the site, and 4.5 and 5.5 THz across the saddle)", "r²SCAN+rVV10": "2.2e-1, 1.2e2, 1.5e5, 8.2e6", "PBEsol": "7.0e-4, 1.2e0, 5.8e3, 6.4e5", "RPBE": "4.8e-2, 3.5e1, 6.5e4, 4.2e6", "fastest_over_slowest": "3.2e2, 1.0e2, 27, 13"}, "descending by a hop": {"prefactor": "3.3e12, 3.3e12, 3.3e12, 3.3e12 (from vibrations of 2.7, 5.0 and 5.0 THz at the site, and 4.3 and 4.8 THz across the saddle)", "r²SCAN+rVV10": "4.0e2, 3.9e4, 7.3e6, 1.3e8", "PBEsol": "1.7e-8, 2.0e-4, 8.9e0, 3.3e3", "RPBE": "8.2e-2, 4.4e1, 5.8e4, 3.1e6", "fastest_over_slowest": "2.4e10, 2.0e8, 8.2e5, 4.0e4"}, "descending by exchange": {"prefactor": "3.5e12, 3.5e12, 3.5e12, 3.5e12 (assumed to be that for hopping on the terrace, so these rates may be tenfold off or more)", "r²SCAN+rVV10": "2.9e9, 1.2e10, 6.0e10, 1.5e11", "PBEsol": "1.4e8, 1.0e9, 1.1e10, 3.9e10", "RPBE": "1.0e9, 5.3e9, 3.4e10, 9.5e10", "fastest_over_slowest": "21, 11, 5.6, 3.8"}}, "sites_and_saddles_in_r²SCAN+rVV10": {"terrace site": {"nearest_neighbours_A": "2 Al at 2.32, 1 Al at 2.52", "distance_beyond_the_edge's_row_A": -4.97, "height_over_the_edge's_row_A": 1.57, "most_displaced_atom_of_the_slab": "Al, by 0.26 Å", "adatom's_Hirshfeld_moment_muB": 1.85, "cell's_moment_muB": 1.95, "change_in_the_work_function_eV": -0.1, "atoms_around_the_adatom_A": "Co 0.00 0.00 0.00; Al 1.63 -0.48 -1.58; Al -1.63 -0.48 -1.58; Al 0.00 1.82 -1.75; Al 0.00 -2.64 -0.89; Al 0.00 -0.11 -3.92; Al -2.87 1.93 -1.98; Al 2.87 1.93 -1.98; Al -2.87 -2.87 -1.06; Al 2.87 -2.87 -1.06"}, "saddle on the terrace": {"energy_over_the_terrace_site_eV": 0.135, "nearest_neighbours_A": "1 Al at 2.38, 1 Al at 2.39, 1 Al at 2.42", "distance_beyond_the_edge's_row_A": -3.92, "height_over_the_edge's_row_A": 1.68, "most_displaced_atom_of_the_slab": "Al, by 0.14 Å", "adatom's_Hirshfeld_moment_muB": 1.93, "cell's_moment_muB": 1.93, "change_in_the_work_function_eV": -0.15, "adatom's_rough_share_of_the_motion_along_the_path": 0.52, "atoms_around_the_adatom_A": "Co 0.00 0.00 0.00; Al 1.37 0.62 -1.84; Al -0.19 -1.97 -1.34; Al -1.58 0.56 -1.74; Al 2.62 -1.82 -1.31; Al -0.14 2.90 -2.25; Al -2.99 -1.87 -1.35"}, "saddle of the descent by a hop": {"energy_over_the_terrace_site_eV": 0.587, "nearest_neighbours_A": "2 Al at 2.38", "distance_beyond_the_edge's_row_A": 0.87, "height_over_the_edge's_row_A": 1.54, "most_displaced_atom_of_the_slab": "Al, by 0.17 Å", "adatom's_Hirshfeld_moment_muB": 2.12, "cell's_moment_muB": 2.15, "change_in_the_work_function_eV": -0.28, "adatom's_rough_share_of_the_motion_along_the_path": 0.91, "atoms_around_the_adatom_A": "Co 0.00 0.00 0.00; Al 1.58 0.57 -1.69; Al -1.58 0.57 -1.69; Al 0.00 2.86 -2.15; Al 1.40 -1.60 -3.46; Al -1.40 -1.60 -3.46; Al 0.00 0.80 -4.06"}, "saddle of the descent by exchange": {"energy_over_the_terrace_site_eV": 0.183, "nearest_neighbours_A": "2 Al at 2.36, 1 Al at 2.45", "distance_beyond_the_edge's_row_A": -1.89, "height_over_the_edge's_row_A": 1.63, "most_displaced_atom_of_the_slab": "Al, by 0.14 Å", "adatom's_Hirshfeld_moment_muB": 1.85, "cell's_moment_muB": 1.96, "change_in_the_work_function_eV": -0.14, "adatom's_rough_share_of_the_motion_along_the_path": 0.65, "atoms_around_the_adatom_A": "Co 0.00 0.00 0.00; Al -1.54 0.16 -1.78; Al 1.54 0.16 -1.78; Al 0.00 -2.16 -1.16; Al 0.00 2.49 -2.04; Al -2.85 -2.19 -1.22; Al 2.86 -2.19 -1.22; Al 0.00 0.49 -4.12"}, "site at the step's foot": {"energy_over_the_terrace_site_eV": -1.332, "nearest_neighbours_A": "2 Al at 2.23, 2 Al at 2.33, 1 Al at 2.45, 1 Al at 2.62", "distance_beyond_the_edge's_row_A": 1.47, "height_over_the_edge's_row_A": -0.91, "most_displaced_atom_of_the_slab": "Al, by 0.44 Å", "adatom's_Hirshfeld_moment_muB": 0.0, "change_in_the_work_function_eV": 0.04, "atoms_around_the_adatom_A": "Co 0.00 0.00 0.00; Al -1.70 -0.55 -1.34; Al 1.70 -0.55 -1.34; Al 1.51 1.64 0.66; Al -1.51 1.64 0.66; Al 0.00 1.74 -1.72; Al 0.00 -2.56 -0.55; Al 0.00 -0.18 -3.77; Al -2.88 1.94 -1.85; Al 2.88 1.94 -1.85; Al 0.00 4.03 0.13; Al -2.88 -2.95 -0.83; Al 2.88 -2.95 -0.83"}, "saddle along the step's foot": {"energy_over_the_terrace_site_eV": -0.525, "nearest_neighbours_A": "1 Al at 2.27, 2 Al at 2.48, 1 Al at 2.59", "distance_beyond_the_edge's_row_A": 2.8, "height_over_the_edge's_row_A": -0.65, "most_displaced_atom_of_the_slab": "Al, by 0.43 Å", "adatom's_Hirshfeld_moment_muB": 1.71, "cell's_moment_muB": 1.72, "change_in_the_work_function_eV": -0.03, "adatom's_rough_share_of_the_motion_along_the_path": 0.57, "atoms_around_the_adatom_A": "Co 0.00 0.00 0.00; Al 0.00 0.81 -2.12; Al -1.40 -1.69 -1.17; Al 1.40 -1.69 -1.17; Al 0.00 2.59 0.00; Al -2.77 0.70 -1.63; Al 2.77 0.70 -1.63; Al 0.00 -1.35 -3.78; Al 2.87 2.84 0.09; Al -2.87 2.84 0.09; Al 1.44 3.15 -2.38; Al -1.44 3.15 -2.38"}, "rearranged structure": {"nearest_neighbours_A": "2 Al at 2.27, 2 Al at 2.33, 2 Al at 2.36, 1 Al at 2.60", "distance_beyond_the_edge's_row_A": -0.69, "height_over_the_edge's_row_A": -0.64, "most_displaced_atom_of_the_slab": "Al, by 1.88 Å, with its neighbours 1 Co at 2.27, 1 Al at 2.55 Å", "adatom's_Hirshfeld_moment_muB": 0.0, "change_in_the_work_function_eV": -0.16, "atoms_around_the_adatom_A": "Co 0.00 0.00 0.00; Al -1.81 -0.99 0.94; Al 1.82 -0.98 0.94; Al 1.50 -0.32 -1.75; Al -1.51 -0.32 -1.75; Al 1.45 1.83 0.30; Al -1.46 1.83 0.30; Al 0.00 -2.49 -0.76; Al 0.00 2.01 -2.08; Al 0.00 0.05 -4.07; Al 2.89 -2.71 -1.02; Al -2.89 -2.71 -1.02; Al 2.84 2.12 -2.17; Al -2.84 2.12 -2.17"}}, "clean_surface": {"work_function_eV": {"r²SCAN+rVV10": 4.23, "PBEsol": 4.17, "RPBE": 4.04}}, "free_atom": {"moment_muB": {"r²SCAN+rVV10": 3.0, "PBEsol": 3.0, "RPBE": 3.0}}, "notes_on_the_results": {"doubts": ["The search met a structure in which the atom has gone beneath the surface, or displaced or reacted with its atoms, and which is 0.56 eV lower in r²SCAN+rVV10. So any barriers are those of a metastable adatom, and the barrier to that structure, which wasn't calculated, may be lower."]}, "run_times": ["r²SCAN+rVV10 relaxation of a bulk metal in the DFT code (1 atoms): 7 s on 8 vCPUs (AMD EPYC).", "r²SCAN+rVV10 relaxation of a clean slab (80 atoms): 116 s on 16 vCPUs (AMD EPYC).", "search for sites and paths on the learned potential PET-OMat-S v1.0.0 (81 atoms): 256 s on 8 vCPUs (AMD EPYC).", "r²SCAN+rVV10 single points that steer the search in the DFT code, 7 runs (81 atoms): 146 to 313 s each on 16 vCPUs (AMD EPYC, Intel Xeon 6975P-C).", "search for sites and paths on the learned potential PET-OMat-S v1.0.0, corrected to the DFT points so far, 3 runs (81 atoms): 193 to 528 s each on 8 vCPUs (AMD EPYC, Intel Xeon).", "r²SCAN+rVV10 points that settle a minimum, and its search for lower states, in the DFT code, 5 runs (81 atoms): 365 to 598 s each on 16 vCPUs (AMD EPYC, Intel Xeon, Intel Xeon 6975P-C, Intel Xeon Platinum 8488C).", "r²SCAN+rVV10 points that settle a saddle, and its search for lower states, in the DFT code, 5 runs (81 atoms): 480 to 2,425 s each on 16 vCPUs (AMD EPYC 9755, Intel Xeon, Intel Xeon 6975P-C, Intel Xeon Platinum 8488C).", "r²SCAN+rVV10 single point of a clean slab, with the search for lower states, in the DFT code (80 atoms): 207 s on 16 vCPUs (AMD EPYC).", "r²SCAN+rVV10 states of a free atom in the DFT code (1 atoms): 152 s on 8 vCPUs (AMD EPYC).", "r²SCAN+rVV10 single points for the adatom's vibrations in the DFT code, 5 runs (81 atoms): 131 to 874 s each on 16 vCPUs (AMD EPYC, AMD EPYC 9755, Intel Xeon).", "PBEsol relaxation of a bulk metal in the DFT code (1 atoms): 5 s on 8 vCPUs (AMD EPYC).", "PBEsol relaxation of a clean slab, 2 runs (80 atoms): 12 to 68 s each on 16 vCPUs (AMD EPYC).", "PBEsol single point of a clean slab, with the search for lower states, in the DFT code (80 atoms): 74 s on 16 vCPUs (AMD EPYC).", "PBEsol states of a free atom in the DFT code (1 atoms): 26 s on 8 vCPUs (AMD EPYC).", "PBEsol points that settle a saddle, and its search for lower states, in the DFT code, 5 runs (81 atoms): 364 to 596 s each on 16 vCPUs (AMD EPYC 9755, Intel Xeon, Intel Xeon 6975P-C, Intel Xeon Platinum 8175M).", "PBEsol points that settle a minimum, and its search for lower states, in the DFT code, 2 runs (81 atoms): 144 to 318 s each on 16 vCPUs (Intel Xeon, Intel Xeon 6975P-C).", "RPBE relaxation of a bulk metal in the DFT code (1 atoms): 6 s on 8 vCPUs (AMD EPYC).", "RPBE relaxation of a clean slab, 2 runs (80 atoms): 13 to 66 s each on 16 vCPUs (AMD EPYC).", "RPBE single point of a clean slab, with the search for lower states, in the DFT code (80 atoms): 107 s on 16 vCPUs (AMD EPYC).", "RPBE states of a free atom in the DFT code (1 atoms): 30 s on 8 vCPUs (AMD EPYC).", "RPBE points that settle a saddle, and its search for lower states, in the DFT code, 5 runs (81 atoms): 242 to 489 s each on 16 vCPUs (AMD EPYC, Intel Xeon, Intel Xeon 6975P-C, Intel Xeon Platinum 8488C).", "RPBE points that settle a minimum, and its search for lower states, in the DFT code, 2 runs (81 atoms): 231 to 472 s each on 16 vCPUs (Intel Xeon, Intel Xeon 6975P-C)."]}